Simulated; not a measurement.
{"material": "amorphous Ti₈₂La₁₈ oxide", "family": "amorphous high-κ oxides", "design": {"base": "Ti", "second": "La", "second_percent": 18, "third": null, "third_percent": 0, "fourth": null, "fourth_percent": 0, "nitrogen": 0}, "nominal_atomic_percent": {"La": 6.19, "O": 65.64, "Ti": 28.18}, "method": "One cell of this glass, which learned potentials quenched from the melt and DFT then relaxed. One cell's values scatter about the glass's. Springs kept the hot anions from pairing. So fast a quench leaves more disorder than a real glass has, and the composition may really crystallise or unmix. VASP then calculated the cells in r²SCAN+rVV10 at one k-point, without spin. A learned potential proposes how the ions follow a strain or a field, and directions in which it slides are pinned. That can leave one cell's modulus a fifth too high. The moduli are Voigt's averages, an upper bound. Neighbours are counted within 1.32 times the cation's usual distance to its three nearest anions, and their means are over the cations. The mean bond length averages each kind of bond's median. The formation energy is from the elements' crystals and molecules, with no correction. The electrons' responses are plain r²SCAN's. The spectrum is of independent electrons on a finer mesh, with the empty bands raised by HSE06's shift. Tauc's line is fitted where α is 30,000 to 200,000 per cm, and no gap is given where it ends well below the cells' lowest transitions. The index is at 633 nm, from ε∞ in a finite field, with that spectrum's dispersion.", "check_against_measurements": {"summary": "Against measurements on dense films and bulk glasses of oxides and oxynitrides, this method's mean error, and its root-mean-square error in a change, were: density 1% low and 5% (45 cases); Young's modulus 18% low and 21% (29 cases); index 1% high and 3% (34 cases); dielectric constant κ 3% low and 37% (76 cases); Tauc gap 13% low and 23% (31 cases, and 1 with no value). Over amorphous materials of all sorts, they were 1% high and 2% for 50 bond lengths, and 1% high and 13% for 53 coordination numbers. No formation energy or thermal conductivity was compared.", "properties": {"density": {"bar": "met", "least_change_taken_as_resolved": "12%"}, "Young's modulus": {"bar": "missed, with an error in a change of 21% (23% among films), against a bar of 11% and 64% for predicting no change", "least_change_taken_as_resolved": "26%"}, "refractive index": {"bar": "missed, with an error in a change of 4.1% among films, against a bar of 3.5% and 19% for predicting no change", "least_change_taken_as_resolved": "7%"}, "dielectric constant κ": {"bar": "missed, with an error in a change of 37% (45% among films), against a bar of 15% and 90% for predicting no change", "least_change_taken_as_resolved": "57%"}, "Tauc gap": {"bar": "missed, with an error in a change of 23%, against a bar of 9% and 39% for predicting no change", "least_change_taken_as_resolved": "26%"}, "mean bond length": {"bar": "missed, with an error in a change of 2.7% among films, against a bar of 2% and 22% for predicting no change", "least_change_taken_as_resolved": "4%"}, "mean coordination number": {"bar": "missed, with an error in a change of 13% (15% among films), against a bar of 10% and 69% for predicting no change", "least_change_taken_as_resolved": "17%"}}}, "atoms_in_the_cell": {"La": 6, "O": 65, "Ti": 28}, "density_g_per_cm3": 4.502, "youngs_modulus_gpa": 114.472, "mean_coordination": 6.235, "mean_bond_length_angstrom": 2.102, "formation_energy_ev_per_atom": -3.423, "static_dielectric_constant": 29.311, "refractive_index": 2.331, "tauc_gap_ev": 4.223, "bulk_modulus_gpa": 111.98, "shear_modulus_gpa": 43.047, "electronic_dielectric_constant": 5.141, "hse06_gap_between_levels_at_gamma_ev": 4.153, "failures": [], "structure_from_the_learned_potential": {"cubic_cell_side_angstrom": 10.601, "positions_angstrom": {"La": [[2.154, 9.437, 4.395], [5.494, 10.434, 6.708], [7.277, 10.154, 3.129], [3.98, 4.966, 6.312], [10.397, 5.123, 5.76], [9.449, 9.366, 6.494]], "O": [[9.009, 5.554, 8.189], [7.357, 1.381, 1.466], [2.138, 2.817, 6.351], [8.239, 7.936, 2.679], [3.469, 6.864, 4.669], [0.161, 8.064, 1.79], [4.577, 1.938, 8.021], [2.904, 4.104, 8.456], [2.398, 3.036, 0.347], [0.962, 6.861, 4.123], [6.814, 8.41, 5.19], [10.133, 3.185, 7.328], [2.309, 4.438, 4.522], [3.52, 5.477, 0.104], [6.613, 1.336, 9.764], [7.322, 5.481, 1.886], [7.641, 3.924, 9.531], [3.497, 1.26, 4.81], [0.79, 0.595, 5.698], [0.183, 4.732, 9.953], [3.689, 8.27, 0.05], [6.96, 7.041, 7.727], [3.25, 6.838, 8.084], [9.522, 5.562, 3.493], [6.186, 1.077, 4.737], [7.061, 2.323, 7.145], [8.563, 6.78, 10.354], [7.849, 4.754, 5.841], [5.424, 9.781, 9.139], [9.425, 0.592, 2.567], [10.251, 9.264, 4.17], [1.722, 1.558, 8.766], [2.375, 9.903, 1.869], [3.158, 9.534, 7.905], [4.846, 3.144, 10.345], [5.97, 6.547, 10.508], [3.094, 2.623, 2.712], [5.311, 3.465, 4.965], [2.715, 7.34, 2.086], [10.297, 8.306, 8.517], [3.747, 0.857, 0.027], [5.405, 3.045, 2.094], [7.075, 9.067, 0.562], [1.238, 8.511, 6.407], [5.526, 7.712, 2.449], [7.608, 9.89, 7.934], [4.454, 9.259, 4.86], [0.082, 2.85, 4.553], [9.133, 7.141, 5.532], [10.277, 0.444, 7.97], [1.369, 1.021, 3.336], [5.077, 0.575, 2.343], [8.687, 0.609, 5.156], [1.526, 9.646, 9.911], [0.677, 1.345, 0.846], [9.798, 2.285, 9.878], [0.917, 6.146, 7.834], [4.15, 5.371, 2.466], [1.305, 7.069, 10.101], [5.765, 6.146, 5.247], [1.416, 4.796, 1.971], [9.565, 3.326, 1.594], [9.158, 10.567, 10.412], [5.747, 4.695, 8.143], [7.906, 3.034, 3.806]], "Ti": [[2.374, 5.961, 3.416], [4.861, 1.893, 3.773], [7.408, 7.266, 1.128], [0.245, 0.41, 9.644], [7.0, 5.795, 9.064], [7.377, 6.668, 5.99], [2.009, 2.52, 4.48], [7.275, 10.162, 9.654], [4.385, 6.878, 1.102], [2.395, 5.724, 9.169], [8.456, 4.411, 2.7], [1.707, 8.196, 8.022], [10.143, 6.68, 9.235], [3.317, 2.478, 9.23], [2.28, 1.087, 1.656], [3.726, 9.79, 9.634], [5.582, 1.642, 0.877], [9.11, 1.481, 1.024], [7.052, 3.135, 5.398], [5.186, 7.673, 4.313], [0.683, 3.705, 0.833], [6.212, 2.886, 8.622], [0.812, 1.814, 7.112], [1.662, 8.374, 0.916], [3.851, 3.951, 1.376], [9.916, 7.633, 3.444], [10.116, 1.092, 4.236], [9.429, 3.77, 8.928]]}}, "structure_relaxed_by_dft": {"cubic_cell_side_angstrom": 10.583, "positions_angstrom": {"La": [[2.146, 9.395, 4.329], [5.388, 10.437, 6.729], [7.276, 10.095, 3.123], [3.938, 4.92, 6.295], [10.425, 5.08, 5.73], [9.365, 9.333, 6.491]], "O": [[9.007, 5.53, 8.15], [7.335, 1.345, 1.451], [2.148, 2.845, 6.35], [8.229, 7.895, 2.673], [3.465, 6.823, 4.662], [0.175, 8.094, 1.841], [4.566, 1.967, 7.998], [2.891, 4.128, 8.466], [2.396, 3.028, 0.37], [0.964, 6.878, 4.106], [6.839, 8.381, 5.146], [10.13, 3.17, 7.303], [2.256, 4.438, 4.521], [3.546, 5.47, 0.113], [6.609, 1.352, 9.737], [7.298, 5.474, 1.873], [7.618, 3.953, 9.538], [3.501, 1.24, 4.811], [0.86, 0.637, 5.658], [0.154, 4.7, 9.928], [3.682, 8.24, 0.042], [7.015, 7.054, 7.701], [3.283, 6.868, 8.045], [9.501, 5.537, 3.471], [6.184, 1.052, 4.739], [7.078, 2.357, 7.158], [8.587, 6.778, 10.331], [7.855, 4.724, 5.799], [5.397, 9.791, 9.161], [9.403, 0.596, 2.566], [10.161, 9.286, 4.183], [1.714, 1.571, 8.77], [2.391, 9.892, 1.836], [3.132, 9.564, 7.914], [4.847, 3.148, 10.332], [5.974, 6.559, 10.487], [3.076, 2.635, 2.728], [5.329, 3.44, 4.963], [2.713, 7.336, 2.083], [10.301, 8.282, 8.487], [3.746, 0.877, 0.03], [5.394, 3.015, 2.104], [7.065, 9.052, 0.585], [1.235, 8.52, 6.355], [5.5, 7.703, 2.485], [7.56, 9.921, 7.911], [4.414, 9.212, 4.934], [0.088, 2.836, 4.519], [9.144, 7.117, 5.489], [10.293, 0.417, 7.928], [1.37, 1.009, 3.307], [5.052, 0.553, 2.348], [8.676, 0.665, 5.193], [1.506, 9.623, 9.906], [0.658, 1.346, 0.831], [9.736, 2.245, 9.828], [0.954, 6.143, 7.818], [4.151, 5.354, 2.476], [1.295, 7.024, 10.115], [5.746, 6.135, 5.292], [1.407, 4.82, 1.956], [9.54, 3.319, 1.564], [9.132, 10.534, 10.39], [5.728, 4.714, 8.131], [7.878, 2.996, 3.759]], "Ti": [[2.379, 5.95, 3.408], [4.864, 1.864, 3.769], [7.426, 7.249, 1.098], [0.226, 0.398, 9.621], [6.98, 5.786, 9.033], [7.392, 6.615, 5.974], [2.005, 2.489, 4.474], [7.24, 10.149, 9.638], [4.395, 6.879, 1.123], [2.447, 5.773, 9.158], [8.425, 4.391, 2.682], [1.703, 8.199, 7.961], [10.144, 6.646, 9.197], [3.299, 2.492, 9.216], [2.262, 1.1, 1.651], [3.692, 9.782, 9.653], [5.565, 1.622, 0.873], [9.089, 1.474, 1.017], [7.067, 3.08, 5.376], [5.191, 7.658, 4.353], [0.678, 3.716, 0.833], [6.207, 2.896, 8.622], [0.827, 1.807, 7.099], [1.64, 8.354, 0.914], [3.855, 3.943, 1.374], [9.878, 7.615, 3.491], [10.092, 1.068, 4.235], [9.397, 3.75, 8.893]]}}, "run_times": ["melt and quench on the learned potential PET-MAD-S 1.6, 6 runs (99 atoms): 5,981 to 8,918 s each on 4 vCPUs (AMD EPYC, Intel Xeon).", "r²SCAN+rVV10 relaxation in VASP, 6 runs (99 atoms): 430 to 1,816 s each on 16 vCPUs (AMD EPYC, Intel Xeon).", "r²SCAN response to a field in VASP, 4 runs (99 atoms): 1,876 to 2,862 s each on 16 vCPUs (AMD EPYC, Intel Xeon).", "r²SCAN+rVV10 force constants in VASP, 4 runs (99 atoms): 866 to 1,878 s each on 16 vCPUs (AMD EPYC, Intel Xeon).", "r²SCAN+rVV10 elastic constants in VASP, 6 runs (99 atoms): 1,166 to 3,799 s each on 16 vCPUs (AMD EPYC).", "HSE06 levels in VASP, 4 runs (99 atoms): 238 to 409 s each on 16 vCPUs (AMD EPYC, Intel Xeon).", "r²SCAN optical spectrum in VASP, 4 runs (99 atoms): 798 to 1,253 s each on 16 vCPUs (AMD EPYC, Intel Xeon)."]}